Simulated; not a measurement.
{"formula": "Sr3SnTe4", "space_group": "P4/mmm", "property": "lattice thermal conductivity", "of": {"temperature_K": 300}, "method": {"name": "harmonic phonons by finite displacements in r²SCAN+rVV10", "program": "Our DFT code for the forces and phonopy 4.13 for the interpolation, with our own scripts for the force constants and sums", "known_error": "In our tests of r²SCAN, 11 of 136 crystals with a measured structure had an imaginary mode, and in 7 crystals whose lowest mode was at 20i to 73i cm⁻¹, VASP's lay within 9 cm⁻¹ of it."}, "notes": ["The values leave out spin–orbit coupling.", "The remaining notes are on the crystal's structure and ground state.", "Without spin–orbit coupling, a narrow gap in r²SCAN+rVV10 of a compound of Sb, Te, Hg or Tl can be too wide as well as too narrow.", "With spin–orbit coupling a gap in r²SCAN+rVV10 is usually too narrow, so it needn't be nearer the real one than the gap without."], "structure": {"cell": {"a": 4.657, "c": 13.226}, "sites": [["Sr", "1a", 0, 0, 0], ["Sr", "2h", 0.5, 0.5, 0.2523], ["Sn", "1b", 0, 0, 0.5], ["Te", "1c", 0.5, 0.5, 0], ["Te", "1d", 0.5, 0.5, 0.5], ["Te", "2g", 0, 0, 0.2547]], "relaxed_in": "r²SCAN+rVV10", "starting_structure": "a calculated one, made by putting other elements into a structure from the Materials Project or the Crystallography Open Database and relaxing it with the learned potential PET-OMat"}, "values": {"conductivity_W_per_m_K": null}, "ground_state": {"method": "r²SCAN+rVV10", "program": "our DFT code", "energy_above_hull_meV_per_atom": 24, "magnetic_order": "none"}, "notes_on_the_results": {"notes": ["No conductivity was calculated, since the Boltzmann equation needs every phonon to be real.", "There are imaginary modes at 4 of the 6 wavevectors that were calculated. The lowest calculated mode is 66i cm⁻¹ at Γ. It has 52% of its kinetic energy on Sn and 48% on Te, and moves the atoms mostly perpendicular to c. So the crystal would distort at 0 K, unless zero-point motion prevents it. Heat can make such a structure stable, which harmonic phonons can't show."]}, "run_times": {"this_property": ["Our DFT code, r²SCAN+rVV10 single point (8 atoms, 256 k-points): 18 s on 4 vCPUs (AMD EPYC).", "Our DFT code, r²SCAN+rVV10 single point, 32 runs: from 19 s (8 atoms, 256 k-points) to 47 s (16 atoms, 128 k-points) on 16 vCPUs (AMD EPYC), summing to 17 min.", "Our DFT code, r²SCAN DFPT permittivity and Born charges with their ground state (8 atoms, 100 k-points, 363-point k-mesh for the density and further k-points of its own for the field's response): 74 s on 16 vCPUs (AMD EPYC).", "phonopy, phonon spectrum and thermal properties from given force constants (8 atoms): 2 s on 4 vCPUs (AMD EPYC).", "phonopy, phonon density of states from given force constants (8 atoms): 1 s on 4 vCPUs (AMD EPYC).", "Together these used 4.8 vCPU-hours."]}}